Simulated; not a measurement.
{"formula": "In4SnBi4", "space_group": "I4/m", "property": "relaxed structure and formation energy", "method": {"name": "r²SCAN+rVV10", "program": "our DFT code", "known_error": "On compounds with a large volume per atom in our tests, it missed measured formation enthalpies by 0.06 eV per atom and volumes by 1.7% on average. Its competing phases and elements may have used one too. Put on one zero, their energies agreed within 0.13 meV per atom in nine of ten, but about one magnetic run in fifty ended in another state."}, "notes": ["DFT took every step of the relaxation. No distortion of lower symmetry was looked for, except any that an order of spins or orbitals brings, so the crystal may be unstable against one.", "The values with spin–orbit coupling rest on a further run, with no atom moved. All the others leave it out. In our tests on six compounds, our DFT code and VASP differed by 0.01 eV per atom on average in the coupling's effect on the formation energy.", "The hull is built from a list of measured and predicted phases of these elements, in the same method. Most of those were relaxed by a learned potential and then loosely by DFT, which in a few left the potential's cell as it was.", "Without spin–orbit coupling, which lowers free atoms of Tl, Pb, Bi and Po, the cohesive energy is too high.", "The states at the Fermi level are averaged over about 0.1 eV.", "The formation energy is relative to fcc In, grey Sn and rhombohedral Bi.", "Our list of phases has no other structure of this formula, so none was compared."], "caution": "Some of these results are doubtful; see the notes after them.", "values": {"formation_energy_eV_per_atom": 0.096, "energy_above_hull_meV_per_atom": 131, "cohesive_energy_eV_per_atom": 2.6, "band_gap_eV": 0.0, "states_at_fermi_level_per_eV_per_atom": 0.56, "unenhanced_sommerfeld_coefficient_mJ_per_K2_per_mol_of_atoms": 1.32, "density_g_per_cm3": 9.09, "volume_Å3_per_atom": 28.7, "magnetic_order": "none", "formation_energy_with_spin_orbit_eV_per_atom": 0.086, "band_gap_with_spin_orbit_eV": 0.0, "states_at_fermi_level_with_spin_orbit_per_eV_per_atom": 0.58, "dimensions_of_bonding": 3, "is_polar": false, "nearest_neighbours_Å": {"In–Bi": 3.17, "In–Sn": 3.29}, "neighbours": {"In": "5 Bi (1 at 3.17, 2 at 3.20 and 2 at 3.46 Å), 2 Sn at 3.29 Å and 4 In (2 at 3.49 and 2 at 3.54 Å)", "Sn": "8 In at 3.29 Å and 4 Bi at 3.55 Å [cuboctahedron]", "Bi": "5 In (1 at 3.17, 2 at 3.20 and 2 at 3.46 Å), 4 Bi at 3.54 Å and 1 Sn at 3.55 Å"}, "lowest_mixture_of_other_formulas": [{"formula": "InBi", "space_group": "F-43m", "share_of_atoms": 0.889, "formation_energy_eV_per_atom": -0.04, "structure_is_from": "the Materials Project"}, {"formula": "Sn", "share_of_atoms": 0.111}], "energy_above_that_mixture_meV_per_atom": 131, "lower_form_from_a_second_start": {"space_group": "I4/m", "cell": {"a": 9.56, "c": 5.749}, "sites": [["In", "8h", 0.3831, 0.2966, 0], ["Sn", "2a", 0, 0, 0], ["Bi", "8h", 0.0563, 0.3245, 0]]}}, "structure": {"cell": {"a": 10.887, "c": 4.357}, "sites": [["In", "8h", 0.3313, 0.3488, 0], ["Sn", "2a", 0, 0, 0], ["Bi", "8h", 0.0408, 0.3237, 0]], "relaxed_in": "r²SCAN+rVV10", "before_relaxation": {"source": "a calculated one from the Alexandria database", "space_group": "I4/m", "cell": {"a": 10.696, "c": 4.66}, "sites": [["In", "8h", 0.333, 0.3405, 0], ["Sn", "2a", 0, 0, 0], ["Bi", "8h", 0.0133, 0.3283, 0]]}}, "notes_on_the_results": {"notes": ["Started from a learned potential's guess instead, DFT relaxes the crystal into another form, with space group I4/m and 29.19 Å³ per atom, which is 8 meV per atom lower, and which the energy above the hull doesn't count.", "Neighbours in that form: In has 5 Bi at 3.14 to 3.62 Å, 2 In at 3.17 Å and 2 Sn at 3.65 Å. Sn has 4 Bi at 3.15 Å and 8 In at 3.65 Å. Bi has 5 In at 3.14 to 3.62 Å, 1 Sn at 3.15 Å and 1 Bi at 3.52 Å.", "The other values and the later notes are of the crystal, and not of that form.", "The InBi in the mixture lies 13 meV per atom below a measured form, which is in space group P4/nmm (COD 9008957).", "No lower state came from starting with parallel or opposed spins."]}, "run_times": {"relaxation_and_ground_state": ["The learned potential PET-MAD, first guess at the structure, which DFT may not use (9 atoms): 15 s on 4 vCPUs (AMD EPYC).", "Our DFT code, r²SCAN+rVV10 single point, 5 runs (9 atoms): from 10 s (160 k-points, light settings) to 14 s (45 k-points, spin-polarised) on 4 vCPUs (AMD EPYC), summing to 63 s.", "Our DFT code, r²SCAN+rVV10 single point, 9 runs: from 7 s (9 atoms, 160 k-points, spin-polarised, light settings) to 33 s (18 atoms, 96 k-points, spin-polarised, light settings) on 16 vCPUs (AMD EPYC), summing to 1.9 min.", "Our DFT code, r²SCAN+rVV10 relaxation, 7 runs (9 atoms): from 9 s (160 k-points, 2 steps) to 16 s (375 k-points, 5 steps) on 16 vCPUs (AMD EPYC), summing to 90 s.", "Our DFT code, r²SCAN+rVV10 single point with band energies (9 atoms, 180 k-points, bands at 166 k-points): 12 s on 16 vCPUs (AMD EPYC).", "Our DFT code, r²SCAN+rVV10 single point with density of states (9 atoms, 81 k-points, 648-point k-mesh for the density of states): 8 s on 16 vCPUs (AMD EPYC).", "Our DFT code, r²SCAN+rVV10+SOC single point with density of states (9 atoms, 81 k-points, 648-point k-mesh for the density of states): 26 s on 16 vCPUs (AMD EPYC).", "Together these used 71 vCPU-minutes."]}}